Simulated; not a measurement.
{"formula": "Zr4CSb2As", "space_group": "P-3m1", "property": "relaxed structure and formation energy", "method": {"name": "r²SCAN", "program": "dft", "known_error": "On compounds other than oxides and halides in our tests, it missed measured formation enthalpies by 0.06 eV per atom and volumes by 1.6% on average. Its competing phases and elements may have used any of our builds. Put on one zero, their energies agreed within 0.13 meV per atom in nine of ten, but about one magnetic run in fifty ended in another state."}, "notes": ["A learned potential took the relaxation's first steps, and DFT finished it. No distortion of lower symmetry was looked for, except any that an order of spins or orbitals brings, so the crystal may be unstable against one.", "The values with spin–orbit coupling rest on a further run, with no atom moved. All the others leave it out.", "The hull is built from a list of measured and predicted phases of these elements, in the same method. Most of those were relaxed by a learned potential and then loosely by DFT, which in a few left the potential's cell as it was.", "In our tests the cohesive energies of 22 transition metals missed by 0.4 eV per atom on average, and a compound carries its elements' errors in proportion.", "The states at the Fermi level are averaged over about 0.1 eV.", "A label such as Zr1 counts that element's sites, in the structure's order.", "Our list of phases has no other structure of this formula, so none was compared."], "structure": {"cell": {"a": 3.695, "c": 13.662}, "sites": [["Zr", "2d", "1/3", "2/3", 0.0861], ["Zr", "2d", "1/3", "2/3", 0.3851], ["C", "1a", 0, 0, 0], ["Sb", "2d", "1/3", "2/3", 0.761], ["As", "1b", 0, 0, 0.5]], "relaxed_in": "r²SCAN", "before_relaxation": {"source": "a calculated one from the Open Quantum Materials Database", "space_group": "P-3m1", "cell": {"a": 3.669, "c": 13.919}, "sites": [["Zr", "2d", "1/3", "2/3", 0.0849], ["Zr", "2d", "1/3", "2/3", 0.3854], ["C", "1a", 0, 0, 0], ["Sb", "2d", "1/3", "2/3", 0.7615], ["As", "1b", 0, 0, 0.5]]}}, "values": {"formation_energy_eV_per_atom": -0.931, "energy_above_hull_meV_per_atom": 96, "cohesive_energy_eV_per_atom": 5.72, "band_gap_eV": 0.0, "states_at_fermi_level_per_eV_per_atom": 0.49, "unenhanced_sommerfeld_coefficient_mJ_per_K2_per_mol_of_atoms": 1.16, "density_g_per_cm3": 7.15, "volume_Å3_per_atom": 20.19, "magnetic_order": "none", "formation_energy_with_spin_orbit_eV_per_atom": -0.933, "band_gap_with_spin_orbit_eV": 0.0, "states_at_fermi_level_with_spin_orbit_per_eV_per_atom": 0.49, "dimensions_of_bonding": 3, "is_polar": false, "nearest_neighbours_Å": {"Zr–C": 2.44, "Zr–As": 2.65, "Zr–Sb": 2.92}, "neighbours": {"Zr1": "3 C at 2.44 Å, 3 Sb at 2.99 Å and 9 Zr (3 at 3.18 and 6 at 3.69 Å)", "Zr2": "3 As at 2.65 Å, 3 Sb at 2.92 Å and 9 Zr (6 at 3.69 and 3 at 3.80 Å)", "C": "6 Zr at 2.44 Å [CZr₆ octahedron, angles 81 to 99°]", "Sb": "6 Zr (3 at 2.92 and 3 at 2.99 Å) [trigonal prism]", "As": "6 Zr at 2.65 Å [AsZr₆ octahedron]"}, "shortest_distances_of_other_pairs_Å": {"Sb–Sb": 3.69}, "lowest_mixture_of_other_formulas": [{"formula": "Zr2SbAs", "space_group": "P6_3/mmc", "share_of_atoms": 0.5, "formation_energy_eV_per_atom": -1.138, "structure_is_by_analogy": true}, {"formula": "Zr3C2Sb", "space_group": "P6_3/mmc", "share_of_atoms": 0.375, "formation_energy_eV_per_atom": -0.952, "structure_is_from": "OQMD"}, {"formula": "ZrSb", "space_group": "Cmcm", "share_of_atoms": 0.125, "formation_energy_eV_per_atom": -0.814, "structure_is_from": "the Materials Project"}], "energy_above_that_mixture_meV_per_atom": 96}, "notes_on_the_results": {"notes": ["Through its 3 C, Zr1 shares edges with 3 Zr, and corners with 9 Zr (Zr–C–Zr 99 to 180°). Through its 3 As, Zr2 shares edges with 3 Zr, and corners with 9 Zr (Zr–As–Zr 88 to 180°). That count leaves out Sb.", "The formation energy is relative to ω-Zr (lower in r²SCAN than its usual form), graphite, rhombohedral Sb and black As (not its usual form).", "No lower state came from starting with parallel spins."]}, "run_times": {"relaxation_and_ground_state": ["The learned potential PET-MAD, first guess at the structure, which DFT may not use (8 atoms): 18 s on 4 vCPUs (AMD EPYC).", "r²SCAN single point, 5 runs (8 atoms): from 8 s (225 k-points, light settings) to 24 s (225 k-points, spin-polarised, light settings) on 4 vCPUs (Intel Xeon), summing to 75 s.", "r²SCAN relaxation (8 atoms, 300 k-points, 6 steps): 7 s on 16 vCPUs (AMD EPYC).", "r²SCAN single point with band energies (8 atoms, 324 k-points, bands at 183 k-points): 12 s on 16 vCPUs (Intel Xeon).", "r²SCAN single point with density of states (8 atoms, 144 k-points, 1,152-point k-mesh for the density of states): 24 s on 4 vCPUs (Intel Xeon).", "r²SCAN+SOC single point with density of states (8 atoms, 144 k-points, 1,152-point k-mesh for the density of states): 22 s on 16 vCPUs (AMD EPYC).", "Together these used 19 vCPU-minutes."]}}